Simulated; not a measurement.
{"formula": "Sc5In", "space_group": "Cm", "property": "relaxed structure and formation energy", "method": {"name": "r²SCAN", "program": "dft", "known_error": "On alloys and other crystals with few anions or none in our tests, it missed measured formation enthalpies by 0.05 eV per atom and volumes by 1.5% on average. Its competing phases and elements may have used any of our builds. Put on one zero, their energies agreed within 0.13 meV per atom in nine of ten, but about one magnetic run in fifty ended in another state."}, "notes": ["A learned potential took the relaxation's first steps, and DFT finished it. No distortion of lower symmetry was looked for, except any that an order of spins or orbitals brings, so the crystal may be unstable against one.", "The hull is built from a list of measured and predicted phases of these elements, in the same method. Most of those were relaxed by a learned potential and then loosely by DFT, which in a few left the potential's cell as it was.", "In our tests the cohesive energies of 22 transition metals missed by 0.4 eV per atom on average, and a compound carries its elements' errors in proportion.", "The states at the Fermi level are averaged over about 0.1 eV.", "A label such as Sc1 counts that element's sites, in the structure's order.", "The formation energy is relative to hcp Sc (ferromagnetic in r²SCAN, unlike the real metal; the moments lower that metal by about 40 meV per Sc atom) and tetragonal In.", "r²SCAN can give a metal moments that are too large, or that the real one lacks, and can choose the wrong order."], "structure": {"cell": {"a": 11.817, "b": 3.284, "c": 7.677, "beta": 104.51}, "sites": [["Sc", "2a", 0, 0, 0], ["Sc", "2a", 0.0374, 0, 0.6124], ["Sc", "2a", 0.3172, 0, 0.6723], ["Sc", "2a", 0.3689, 0, 0.272], ["Sc", "2a", 0.6464, 0, 0.3375], ["In", "2a", 0.7153, 0, 0.9494]], "relaxed_in": "r²SCAN", "before_relaxation": {"source": "a calculated one from the Alexandria database", "space_group": "Cm", "cell": {"a": 11.772, "b": 3.29, "c": 7.611, "beta": 104.21}, "sites": [["Sc", "2a", 0, 0, 0], ["Sc", "2a", 0.0421, 0, 0.6117], ["Sc", "2a", 0.322, 0, 0.6722], ["Sc", "2a", 0.3758, 0, 0.2716], ["Sc", "2a", 0.6513, 0, 0.3371], ["In", "2a", 0.7176, 0, 0.9498]]}}, "values": {"formation_energy_eV_per_atom": -0.18, "energy_above_hull_meV_per_atom": 74, "cohesive_energy_eV_per_atom": 3.94, "band_gap_eV": 0.0, "states_at_fermi_level_per_eV_per_atom": 0.74, "unenhanced_sommerfeld_coefficient_mJ_per_K2_per_mol_of_atoms": 1.75, "density_g_per_cm3": 3.91, "volume_Å3_per_atom": 24.03, "magnetic_order": "antiferromagnetic", "kind_of_order_is_decided_in_this_method": true, "net_moment_μB_per_formula_unit": 0.0, "dimensions_of_bonding": 3, "is_polar": true, "nearest_neighbours_Å": {"Sc–Sc": 3.12, "Sc–In": 3.13}, "neighbours": {"Sc1": "9 Sc at 3.12 to 3.33 Å and 3 In (2 at 3.13 and 1 at 3.29 Å) [anticuboctahedron]", "Sc2": "10 Sc at 3.12 to 3.30 Å and 2 In at 3.33 Å [anticuboctahedron]", "Sc3": "2 In at 3.16 Å and 10 Sc at 3.21 to 3.31 Å [anticuboctahedron]", "Sc4": "2 In at 3.14 Å and 10 Sc at 3.19 to 3.33 Å [anticuboctahedron]", "Sc5": "11 Sc (5 at 3.19, 2 at 3.24 and 4 at 3.28 Å) and 1 In at 3.28 Å [anticuboctahedron]", "In": "10 Sc at 3.13 to 3.33 Å and 2 In at 3.28 Å [anticuboctahedron]"}, "lowest_mixture_of_other_formulas": [{"formula": "Sc3In", "space_group": "P6_3/mmc", "share_of_atoms": 0.667, "formation_energy_eV_per_atom": -0.382, "structure_is_from": "the Materials Project"}, {"formula": "Sc", "share_of_atoms": 0.333}], "energy_above_that_mixture_meV_per_atom": 74}, "notes_on_the_results": {"notes": ["Another structure of this formula, one from Alexandria in space group Cmmm, lies 25 meV per atom below the crystal. That structure has a formation energy of −0.204 eV per atom and 23.8 Å³ per atom, and is listed with 6 atoms in its primitive cell. On its own mesh of k-points, that structure's gap is zero in r²SCAN."]}, "run_times": {"relaxation_and_ground_state": ["The learned potential PET-MAD, first guess at the structure, which DFT may not use (6 atoms): 10 s on 4 vCPUs (Intel Xeon).", "r²SCAN single point, 9 runs (6 atoms): from 15 s (240 k-points, light settings) to 85 s (288 k-points, spin-polarised, light settings) on 4 vCPUs (Intel Xeon), summing to 9.6 min.", "r²SCAN single point, 19 runs (spin-polarised): from 15 s (12 atoms, 120 k-points, light settings) to 3.3 min (24 atoms, 60 k-points, light settings) on 16 vCPUs, summing to 23 min.", "r²SCAN relaxation, 2 runs (spin-polarised): 98 s (12 atoms, 140 k-points, 5 steps) and 1.7 min (6 atoms, 288 k-points, 6 steps) on 16 vCPUs (Intel Xeon).", "r²SCAN single point, 5 runs (12 atoms, spin-polarised, light settings): from 4.2 min (120 k-points) to 7.7 min (144 k-points) on 16 vCPUs (Intel Xeon), summing to 28 min.", "r²SCAN single point with band energies (12 atoms, 384 k-points, bands at 246 k-points, spin-polarised): 68 s on 16 vCPUs (AMD EPYC).", "Together these used 15 vCPU-hours."]}}